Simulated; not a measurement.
{"formula": "Ca2MnO4", "space_group": "Cmce", "property": "magnetic ordering temperature, exchange couplings and magnons", "method": {"name": "r²SCAN linear response, with a classical Monte Carlo", "program": "The DFT code and UppASD 6.0.2"}, "notes": ["These values belong to the calculated collinear order, which may well not be the real one, and another order would have others.", "The spins are turned slightly, with all the electrons free to relax, and the energy is mapped on E = −Σ J e·e over pairs of unit vectors, so a positive J favours parallel spins.", "The magnons are from linear spin-wave theory without anisotropy.", "The response leaves out the U with which the crystal was relaxed.", "The Curie–Weiss temperature is much rougher than an ordering temperature, and can have the wrong sign where couplings compete.", "A coupling's neighbours are the number of such pairs that an atom of its first site has, on average.", "With the same couplings, quantum spins S would have mean-field and Curie–Weiss temperatures (S + 1)/S times as large as these classical ones.", "The remaining notes are on the crystal's structure and ground state.", "In our tests on oxides, the gap in r²SCAN with a U missed measured ones by 0.5 eV on average, and was about as often too wide as too narrow.", "r²SCAN+U can choose the wrong magnetic order, or give one to a crystal that really has none."], "caution": "Some of these results are doubtful; see the notes after them.", "structure": {"cell": {"a": 12.067, "b": 5.169, "c": 5.169}, "sites": [["Ca", "8d", 0.3514, 0, 0], ["Mn", "4a", 0, 0, 0], ["O", "8d", 0.161, 0, 0], ["O", "8f", 0, 0.2053, 0.2947]], "relaxed_in": "r²SCAN+U (U = 1.7 eV on Mn)", "starting_structure": "a calculated one from the Alexandria database"}, "values": {"neel_temperature_K": 74, "mean_field_temperature_K": 171, "curie_weiss_temperature_K": -204, "model_keeps_the_order": true, "magnon_bandwidth_meV": 32, "fastest_magnon_speed_km_per_s": 13, "slowest_magnon_speed_km_per_s": 0.7, "mean_spins_with_what_they_induce_μB": {"Mn": 2.95}, "chief_couplings": [{"pair": "Mn–Mn", "distance_Å": 3.66, "neighbours": 4, "spins": "opposed", "J_meV": -12.1}, {"pair": "Mn–Mn", "distance_Å": 5.17, "neighbours": 4, "spins": "parallel", "J_meV": -1.8}, {"pair": "Mn–Mn", "distance_Å": 6.56, "neighbours": 8, "spins": "half opposed", "J_meV": 0.05}, {"pair": "Mn–Mn", "distance_Å": 7.31, "neighbours": 4, "spins": "parallel", "J_meV": 0.7}]}, "measured": ["Measured on Ca2MnO4 (I41/acd): Néel temperature 114 K.", "Measured on Ca2MnO4 (K2NiF4 type): Néel temperature 114 K (weak ferromagnetism appears at ordering)."], "ground_state": {"method": "r²SCAN+U", "program": "dft", "energy_above_hull_meV_per_atom": 0, "magnetic_order": "antiferromagnetic"}, "notes_on_the_results": {"notes": ["In this calculation it is an insulator.", "All of one atom's couplings add up to: Mn +44.2 meV. In such a sum each counts as positive where it favours this order. The model fades them out between 7 and 14 Å, and each sum is of the faded ones, though the chief couplings are given whole. In the model, parallel spins lie 49 meV per spin above this order, with the structure held.", "In the model this order is stable against every small turn, so no spiral, canting or other order lies lower.", "In one direction its order has next to no stiffness, since its layers or chains are hardly coupled or since couplings cancel, and a lone layer or chain of such spins never quite orders. So the Monte Carlo's figure is only an estimate: the temperature at which the order spreads across the finite sample that was simulated, or across one of its layers. Whether and where the real crystal orders would depend on its anisotropy and on quantum fluctuations, which are left out.", "The response is on a k-mesh of 64 points, with a smearing of 0.05 eV.", "For Cr, Mn, Fe and Ni, r²SCAN's couplings are usually too strong (judging by Alaei et al., arXiv:2504.15764). Classical spins order too low, which partly hides that in the temperature.", "The remaining notes are on the crystal's structure and ground state.", "The crystal's relaxation began in space group Pbca with 28 atoms in the primitive cell, and ended within 0.03 Å of the higher symmetry of space group Cmce."]}, "run_times": {"this_property": ["r²SCAN single point (28 atoms, 60 k-points, spin-polarised, light settings): 11 s on 16 vCPUs (AMD EPYC).", "r²SCAN single point with exchange couplings (28 atoms, 64 k-points, spin-polarised): 29 min on 16 vCPUs (Intel Xeon).", "UppASD, classical Heisenberg Monte Carlo temperature scan with the model's ground state and spin waves (4 spins and 252 couplings per cell, supercells of some thousands of spins): 3.6 min on 2 vCPUs (AMD EPYC).", "Together these used 7.8 vCPU-hours."]}}